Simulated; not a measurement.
{"formula": "AgCO2N6", "space_group": "P2/c", "property": "orbital make-up of the electronic states", "method": {"name": "r²SCAN, with Löwdin's projections of the states", "program": "our DFT code", "known_error": "In our tests on 61 crystals, our DFT code and VASP agreed within 0.05 eV on a centre and 1 point on a share nine times in ten, but another choice of orbitals often changes a share by 10 to 60% of itself, and typically moves a centre by 0.1 eV, or by 0.3 for an early metal's d and 0.7 for a metal's p."}, "notes": ["Our DFT code projects the states on free atoms' orbitals, made orthogonal by Löwdin's method, and our own script averages over energy, so counts and shares are approximate.", "A shell's centre is the mean energy of the middle 80% of its filled states, over all its element's atoms, and its marks are the means around their 10% and 90% points. Its count includes its share of the bonds, so a formally empty shell has one too.", "Energies are from the valence-band top, and states are counted down to −12 eV. A shell may have gaps between its marks, so its centre is a mean and needn't be a level. Weight in a distant band can pull a mark far out, and the centre too.", "The shares of the highest filled and the lowest empty state are means over any states that are degenerate with them. Those within 0.3 eV can differ, since a flatter band nearby can outweigh that state.", "The rest of the states lies in shells that aren't named, such as most elements' outer s, or in no orbital, as between the atoms. Most metals' empty p shells aren't projected on, so their neighbours' counts and shares take in part of that weight.", "The remaining notes are on the crystal's structure and ground state.", "r²SCAN puts Cu's and Ag's filled d levels too high, so such a compound's gap is typically 0.6 to 1.1 eV too narrow, and can close."], "caution": "Some of these results are doubtful; see the notes after them.", "values": {"filled_shells": {"Ag 4d": {"electrons_per_atom": 9.9, "centre_eV": -1.76, "lower_mark_eV": -3.5, "upper_mark_eV": -0.6}, "C 2p": {"electrons_per_atom": 1.9, "centre_eV": -6.73, "lower_mark_eV": -11.4, "upper_mark_eV": -2.4}, "O 2p": {"electrons_per_atom": 4.5, "centre_eV": -3.83, "lower_mark_eV": -8.8, "upper_mark_eV": -1.1}, "N 2p": {"electrons_per_atom": 2.7, "centre_eV": -5.54, "lower_mark_eV": -9.7, "upper_mark_eV": -1.8}}, "shares_within_0.3_eV_of_the_valence_band_top_percent": {"Ag 4d": 54, "N 2p": 23, "O 2p": 8, "C 2p": 1, "the rest": 13}, "shares_within_0.3_eV_of_the_conduction_band_bottom_percent": {"N 2p": 61, "C 2p": 27, "O 2p": 5, "Ag 4d": 1, "the rest": 5}, "shares_of_the_highest_filled_state_percent": {"Ag 4d": 50, "N 2p": 28, "O 2p": 8, "C 2p": 2, "the rest": 13}, "shares_of_the_lowest_empty_state_percent": {"N 2p": 61, "C 2p": 28, "O 2p": 6, "Ag 4d": 1, "the rest": 5}}, "structure": {"cell": {"a": 6.696, "b": 5.107, "c": 14.26, "beta": 93.16}, "sites": [["Ag", "2a", 0, 0, 0], ["Ag", "2e", 0, 0.0139, 0.25], ["C", "4g", 0.4575, 0.2053, 0.2026], ["O", "4g", 0.0244, 0.3784, 0.8658], ["O", "4g", 0.3261, 0.3049, 0.8215], ["N", "4g", 0.2014, 0.448, 0.8568], ["N", "4g", 0.2436, 0.3065, 0.3863], ["N", "4g", 0.2613, 0.1627, 0.0813], ["N", "4g", 0.2707, 0.149, 0.1756], ["N", "4g", 0.4308, 0.2286, 0.0495], ["N", "4g", 0.4428, 0.2556, 0.3754]], "relaxed_in": "r²SCAN", "starting_structure": "a calculated one from the Materials Cloud three-dimensional crystals database, as copied in the data set Massive Atomic Diversity"}, "ground_state": {"method": "r²SCAN", "program": "our DFT code", "energy_above_hull_meV_per_atom": 772, "magnetic_order": "none"}, "notes_on_the_results": {"notes": ["What a shell has below the lowest energy that is counted, as in the 2s bands of N, O and F, is left out, so its count can be short. That limit may run through a band here, so the marks and centres of C 2p may depend on it."]}, "run_times": {"this_property": ["Our DFT code, r²SCAN single point with density of states (40 atoms, 60 k-points, 396-point k-mesh for the density of states): 1.8 min on 16 vCPUs (Intel Xeon)."]}}